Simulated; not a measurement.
{"formula": "C10H10AgF6N4PS", "space_group": "P2_12_12", "property": "effective masses", "method": {"name": "r²SCAN+rVV10 without spin–orbit coupling or phonons, as the bare bands' conductivity masses, averaged over each edge's carriers at 300 K", "program": "The DFT code and BoltzTraP2 26.3.1"}, "notes": ["The layers lie in the ab plane.", "A carrier's mass is the harmonic mean over directions.", "The distance to the next band is the least at one k-point, among the states within 0.1 eV of the edge.", "A density-of-states mass gives the effective density of states at 300 K, and can lie under the conductivity mass where a band isn't parabolic.", "Coordinates of k are in the reciprocal axes of the conventional cell.", "The remaining notes are on the crystal's structure and ground state.", "r²SCAN+rVV10 puts Cu's and Ag's filled d levels too high, so such a compound's gap is typically 0.6 to 1.1 eV too narrow, and can close."], "caution": "Some of these results are doubtful; see the notes after them.", "structure": {"cell": {"a": 7.817, "b": 8.846, "c": 9.827}, "sites": [["Ag", "2a", 0, 0, 0.0075], ["C", "4c", 0.0527, 0.2342, 0.2581], ["C", "4c", 0.1363, 0.3464, 0.3293], ["C", "4c", 0.1619, 0.0685, 0.675], ["C", "4c", 0.1827, 0.3097, 0.0628], ["C", "4c", 0.2444, 0.4421, 0.2569], ["P", "2b", 0, 0.5, 0.7258], ["N", "4c", 0.0749, 0.2155, 0.1236], ["N", "4c", 0.2323, 0.9222, 0.8772], ["H", "4c", 0.0346, 0.843, 0.308], ["H", "4c", 0.1045, 0.1449, 0.7493], ["H", "4c", 0.1177, 0.3599, 0.4377], ["H", "4c", 0.2046, 0.2943, 0.9549], ["H", "4c", 0.2488, 0.1333, 0.6103], ["S", "2a", 0, 0, 0.5577], ["F", "4c", 0.058, 0.6186, 0.8417], ["F", "4c", 0.0594, 0.6181, 0.6092], ["F", "4c", 0.1903, 0.4267, 0.7256]], "relaxed_in": "r²SCAN+rVV10", "starting_structure": "a measured one from the Crystallography Open Database"}, "values": {"electron_mass_mₑ": 6.7, "electron_masses_by_direction_mₑ": {"along a": 2.6, "along c": 28, "along b": 32}, "electron_mass_within_layers_mₑ": 4.8, "electron_density_of_states_mass_mₑ": 10, "effective_density_of_conduction_states_at_300_K_per_cm3": 8.3e+20, "conduction_bottom_at": "near k = (0.38, 0.04, 0.5)", "distance_to_the_next_conduction_band_eV": 0.0, "hole_mass_mₑ": 13, "hole_masses_by_direction_mₑ": {"along b": 7.8, "along a": 12, "along c": 45}, "hole_mass_within_layers_mₑ": 9.4, "hole_density_of_states_mass_mₑ": 8.9, "effective_density_of_valence_states_at_300_K_per_cm3": 6.6e+20, "valence_top_at": "Γ", "distance_to_the_next_valence_band_eV": 0.0}, "ground_state": {"method": "r²SCAN+rVV10", "program": "dft", "energy_above_hull_meV_per_atom": 210, "magnetic_order": "none"}, "notes_on_the_results": {"notes": ["With spin–orbit coupling the valence top is at a point near k = (0.17, 0, 0), so the holes' masses may differ from these."], "on_the_method": {"known_error": "We have no test on bands as narrow as its electrons' and holes', whose masses depend strongly on the functional, and whose real carriers often hop as small polarons."}}, "run_times": {"this_property": ["r²SCAN+rVV10 single point with band energies, 7 runs (66 atoms, 3×3×3 k-mesh): from 16 s (bands at 1 k-point) to 2.9 min (bands at 320 k-points) on 16 vCPUs (AMD EPYC), summing to 11 min.", "BoltzTraP2, band interpolation and Boltzmann transport (66 atoms, 12 bands, 342 irreducible k-points): 10 s on 4 vCPUs (AMD EPYC).", "Together these used 2.9 vCPU-hours."]}}